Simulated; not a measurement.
{"formula": "Cu5O2(AsO4)2", "space_group": "P-1", "property": "refractive index and optical absorption", "method": {"name": "r²SCAN by independent particles, moved to HSE06's gap, without excitons, local fields, phonons or spin–orbit coupling", "program": "dft", "known_error": "We have no test on magnets, and in our tests on 54 other crystals with direct gaps over 1.2 eV, it missed the refractive index measured below the gap by 3% on average."}, "notes": ["The onsets share the error of HSE06's gap. In our tests on nine magnetic oxides of copper, HSE06's gap was always wider than the measured one, by 1.4 eV on average.", "The remaining notes are on the crystal's structure and ground state.", "r²SCAN can choose the wrong magnetic order, or give one to a crystal that really has none."], "caution": "Some of these results are doubtful; see the notes after them.", "values": {"refractive_index_at_long_wavelengths": 2.03, "electronic_permittivity": 4.12, "refractive_index_at_589_nm": 2.12, "refractive_index_at_589_nm_by_polarisation": {"at 43° from a": 1.98, "at 23° from b": 2.14, "at 44° from c": 2.22}, "birefringence_at_long_wavelengths": 0.202, "birefringence_at_589_nm": 0.241, "abbe_number": 14, "onset_of_direct_absorption_at_1_per_μm_eV": 3.3, "onset_above_band_gap_eV": 0.22, "onset_of_direct_absorption_at_10_per_μm_eV": 3.38, "direct_absorption_at_589_nm_per_μm": 0, "efficiency_of_an_ideal_solar_cell_0.5_μm_thick_by_direct_absorption_percent": 2.1}, "structure": {"cell": {"a": 5.133, "b": 6.236, "c": 6.3, "alpha": 100.51, "beta": 96.12, "gamma": 95.13}, "sites": [["Cu", "1a", 0, 0, 0], ["Cu", "2i", 0.1396, 0.6632, 0.2206], ["Cu", "2i", 0.2586, 0.1238, 0.5563], ["As", "2i", 0.4088, 0.6636, 0.7716], ["O", "2i", 0.0174, 0.9424, 0.2849], ["O", "2i", 0.1962, 0.436, 0.6655], ["O", "2i", 0.2838, 0.3902, 0.1508], ["O", "2i", 0.2924, 0.8079, 0.9912], ["O", "2i", 0.4215, 0.8164, 0.5723]], "relaxed_in": "r²SCAN", "starting_structure": "a calculated one from the Materials Project"}, "ground_state": {"method": "r²SCAN", "program": "dft", "energy_above_hull_meV_per_atom": 15, "magnetic_order": "antiferromagnetic"}, "notes_on_the_results": {"notes": ["Every transition is moved up by 2.35 eV, which makes the least direct gap 3.29 eV, as in HSE06. The band gap in HSE06 is 3.08 eV, and without phonons nothing is absorbed between the two.", "The transition across r²SCAN's least direct gap is weak: its Kane energy 2|p|²/m is 0.03 eV, as a mean over polarisations. No transition at that point up to 3.0 eV higher has a mean Kane energy of 1 eV. But absorption is strong just above that gap, so the transition across the least direct gap doesn't describe the edge.", "The polarisations' onsets lie close together: their spread, from where one reaches 1 per μm to where all do, is 0.04 eV.", "Up to 10 eV, the mean ε₂, smoothed, has peaks of 4.5 at 4.3 eV and 2.9 at 7.0 eV.", "Sunlight (AM1.5G) offers 1.4 mA/cm² above the band gap of 3.08 eV, of which a film 500 nm thick on a mirror, with no reflection at its front, absorbs 0.8 by direct transitions. With only the radiative loss of a perfect absorber with that gap, a film's efficiency would be 2.1%. That is as uncertain as the absorption near the edge.", "The shift exceeds the gap that it corrects, so the strength of the absorption near the edge is uncertain. Where that absorption is strong, the index is uncertain too, even at long wavelengths. In a magnet one shift for all transitions is crude, and those within an ion's own shell, which colour many such crystals, are missing. Local fields, which are strong in a molecule or a molecular ion, would lower the index most along its bonds, and can halve the birefringence.", "The remaining notes are on the crystal's structure and ground state.", "Without a U, the gap in r²SCAN of a compound with moments on an open d shell can be several times too narrow."]}, "run_times": {"this_property": ["HSE06 single point with band energies (34 atoms, 24 k-points, bands at 2 k-points, spin-polarised): 68 s on 32 vCPUs (AMD EPYC).", "r²SCAN single point with independent-particle optics, 2 runs (34 atoms, 120 k-points, spin-polarised): 67 s (1 k-point for the optics, 42 empty bands) and 69 min (90 empty bands) on 16 vCPUs (AMD EPYC).", "Together these used 19 vCPU-hours."]}}